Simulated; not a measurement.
{"formula": "La4Ru2Sn", "space_group": "Cc", "property": "relaxed structure and formation energy", "method": {"name": "r²SCAN", "program": "dft", "known_error": "On alloys and other crystals with few anions or none in our tests, it missed measured formation enthalpies by 0.05 eV per atom and volumes by 1.5% on average. Its competing phases and elements may have used any of our builds. Put on one zero, their energies agreed within 0.13 meV per atom in nine of ten, but about one magnetic run in fifty ended in another state."}, "notes": ["The values with spin–orbit coupling rest on a further run, with no atom moved. All the others leave it out.", "The hull is built from a list of measured and predicted phases of these elements, in the same method. Most of those were relaxed by a learned potential and then loosely by DFT, which in a few left the potential's cell as it was.", "In our tests the cohesive energies of 22 transition metals missed by 0.4 eV per atom on average, and a compound carries its elements' errors in proportion.", "The states at the Fermi level are averaged over about 0.1 eV.", "A label such as La1 counts that element's sites, in the structure's order.", "The formation energy is relative to double hcp La, hcp Ru and grey Sn.", "Our list of phases has no other structure of this formula, so none was compared.", "r²SCAN puts grey tin, the reference for Sn, about 0.1 eV per atom too far below white tin, the metal (against the real difference in Mehl et al., arXiv:2010.07168). So a metal's formation energy can be about 0.1 eV too high for each Sn atom, as our fit to measured intermetallics also finds, with a wide scatter. That changes its energy above the hull only where elemental Sn is a competing phase."], "values": {"formation_energy_eV_per_atom": -0.45, "energy_above_hull_meV_per_atom": 71, "cohesive_energy_eV_per_atom": 4.96, "band_gap_eV": 0.0, "states_at_fermi_level_per_eV_per_atom": 0.32, "unenhanced_sommerfeld_coefficient_mJ_per_K2_per_mol_of_atoms": 0.77, "density_g_per_cm3": 7.33, "volume_Å3_per_atom": 28.36, "magnetic_order": "none", "formation_energy_with_spin_orbit_eV_per_atom": -0.448, "band_gap_with_spin_orbit_eV": 0.0, "states_at_fermi_level_with_spin_orbit_per_eV_per_atom": 0.33, "dimensions_of_bonding": 3, "is_polar": true, "nearest_neighbours_Å": {"La–Ru": 2.53, "Ru–Sn": 2.85}, "neighbours": {"La1": "4 Ru (1 at 2.53, 1 at 3.07 and 2 at 3.61 to 3.90 Å), 2 Sn at 3.41 and 3.73 Å and 7 La at 3.59 to 4.07 Å", "La2": "3 Ru (1 at 2.54, 1 at 3.22 and 1 at 3.34 Å), 2 Sn at 3.22 and 3.47 Å and 8 La at 3.60 to 4.20 Å [1 more Sn at 4.16 Å]", "La3": "3 Ru (1 at 2.70, 1 at 2.72 and 1 at 3.21 Å, the nearest two 127° apart), 2 Sn at 3.26 and 3.40 Å and 8 La at 3.60 to 4.00 Å [1 more Ru at 3.80 Å]", "La4": "3 Ru (1 at 2.91, 1 at 2.95 and 1 at 3.13 Å), 2 Sn at 3.31 and 3.59 Å and 8 La at 3.59 to 4.04 Å", "Ru1": "6 La (5 at 2.54 to 3.22 and 1 at 3.61 Å) and 1 Sn at 2.85 Å", "Ru2": "6 La at 2.53 to 3.34 Å and 1 Sn at 3.25 Å", "Sn": "2 Ru at 2.85 and 3.25 Å and 7 La at 3.22 to 3.59 Å [1 more La at 3.73 Å]"}, "lowest_mixture_of_other_formulas": [{"formula": "La3RuSn", "space_group": "Pnma", "share_of_atoms": 0.714, "formation_energy_eV_per_atom": -0.632, "structure_is_by_analogy": true}, {"formula": "LaRu", "space_group": "P6_3/mmc", "share_of_atoms": 0.286, "formation_energy_eV_per_atom": -0.244, "structure_is_from": "OQMD"}], "energy_above_that_mixture_meV_per_atom": 71}, "structure": {"cell": {"a": 8.8, "b": 15.772, "c": 6.984, "beta": 124.99}, "sites": [["La", "4a", 0, 0.0427, 0], ["La", "4a", 0.0043, 0.4307, 0.2989], ["La", "4a", 0.1127, 0.2048, 0.6102], ["La", "4a", 0.2872, 0.2279, 0.2461], ["Ru", "4a", 0.3226, 0.0963, 0.9731], ["Ru", "4a", 0.4123, 0.3342, 0.6515], ["Sn", "4a", 0.1908, 0.3855, 0.8801]], "relaxed_in": "r²SCAN", "before_relaxation": {"source": "a calculated one from the Alexandria database", "space_group": "Cc", "cell": {"a": 8.765, "b": 15.758, "c": 7.009, "beta": 125.76}, "sites": [["La", "4a", 0, 0.0362, 0], ["La", "4a", 0.0088, 0.4278, 0.3179], ["La", "4a", 0.1011, 0.2077, 0.6282], ["La", "4a", 0.2769, 0.2257, 0.2688], ["Ru", "4a", 0.3132, 0.0943, 0.994], ["Ru", "4a", 0.4034, 0.3361, 0.6748], ["Sn", "4a", 0.1825, 0.3859, 0.9078]]}}, "notes_on_the_results": {"notes": ["DFT reaches this structure both by itself and after a learned potential has taken the relaxation's first steps. No distortion of lower symmetry was looked for, except any that an order of spins or orbitals brings, so the crystal may be unstable against one.", "No lower state came from starting with parallel spins."]}, "run_times": {"relaxation_and_ground_state": ["The learned potential PET-MAD, first guess at the structure, which DFT may not use (14 atoms): 15 s on 4 vCPUs (AMD EPYC).", "r²SCAN single point, 3 runs (14 atoms): from 29 s (90 k-points, light settings) to 85 s (36 k-points, spin-polarised) on 4 vCPUs, summing to 2.8 min.", "r²SCAN single point, 3 runs (14 atoms): from 15 s (90 k-points, spin-polarised, light settings) to 36 s (245 k-points) on 16 vCPUs (AMD EPYC), summing to 79 s.", "r²SCAN relaxation, 2 runs (14 atoms): 24 s (36 k-points, 7 steps) and 83 s (105 k-points, 12 steps) on 16 vCPUs (AMD EPYC).", "r²SCAN single point with band energies (14 atoms, 128 k-points, bands at 180 k-points): 60 s on 16 vCPUs (AMD EPYC).", "r²SCAN single point with density of states (14 atoms, 48 k-points, 384-point k-mesh for the density of states): 32 s on 16 vCPUs (AMD EPYC).", "r²SCAN+SOC single point with density of states (14 atoms, 48 k-points, 384-point k-mesh for the density of states): 1.9 min on 16 vCPUs (AMD EPYC).", "Together these used 1.9 vCPU-hours."]}}